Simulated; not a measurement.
{"formula": "LaN", "space_group": "Pmmn", "property": "electric field gradients and quadrupole couplings", "method": {"name": "r²SCAN", "program": "dft", "known_error": "In our tests on 74 crystals, 83 quadrupole couplings of various elements lay typically 10% from the measured ones, and within 25% four times in five, though small ones can be far off."}, "notes": ["The gradients are for atoms at rest. Vzz is the tensor's principal value of largest size. A coupling is the size of eQVzz/h, for the isotope's tabulated quadrupole moment Q (Stone, IAEA, INDC(NDS)-0833, 2021).", "The remaining notes are on the crystal's structure and ground state.", "A real form can lie above another if it is made at high pressure or temperature. DFT can also misrank two forms, as r²SCAN puts rutile above anatase, and hcp Co above bcc."], "caution": "The crystal's structure or ground state is in some doubt; see the notes after the results.", "values": {"sites": {"La": {"Vzz_1e21_V_per_m2": 0.98, "asymmetry": 0.12, "isotope": "139La", "quadrupole_coupling_size_MHz": 4.9, "highest_NQR_line_MHz": 1.05}, "N": {"Vzz_1e21_V_per_m2": 0.23, "asymmetry": 0.33, "Vzz_axis": "along c", "isotope": "14N", "quadrupole_coupling_size_MHz": 0.112, "highest_NQR_line_MHz": 0.094}}}, "structure": {"origin_choice": 2, "cell": {"a": 3.761, "b": 5.29, "c": 3.759}, "sites": [["La", "2a", 0.25, 0.25, 0.2437], ["N", "2b", 0.25, 0.75, 0.2181]], "relaxed_in": "r²SCAN", "starting_structure": "a calculated one from the Alexandria database"}, "ground_state": {"method": "r²SCAN", "program": "dft", "energy_above_hull_meV_per_atom": 11, "magnetic_order": "none"}, "notes_on_the_results": {"notes": ["By Löwdin's projections, N's p orbital along the axis of Vzz holds 1.38 electrons, and the two across it 1.39 each on average. These counts move charge from anions to cations, so they compare only between sites with like neighbours, and to about 0.03 electron. In our tests an imbalance of under 0.2 electron followed the gradient poorly.", "The remaining notes are on the crystal's structure and ground state.", "The crystal lies 11 meV per atom above another structure of this formula, one from our own calculations in space group I4mm.", "In r²SCAN, a gap as narrow as this crystal's is often half the real one, or less."]}, "run_times": {"this_property": ["r²SCAN single point with electric field gradients (4 atoms, 490 k-points): 6 s on 4 vCPUs (AMD EPYC).", "r²SCAN single point (4 atoms, 490 k-points): 6 s on 4 vCPUs (AMD EPYC).", "Together these used 48 vCPU-seconds."]}}